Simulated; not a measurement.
{"series": "Core levels after adsorption of H2O on hydroxylated crystalline oxides", "what_changes": "the oxide", "about": "These values are gathered from the members' own records, and the series may have further members that aren't given here. A pair of members is compared in the methods that have both. The methods disagree on it if two put it in opposite orders, each by more than any stated margin, and it's otherwise too close to tell if one is within that margin. Signs are counted likewise. A percentage is null where the mean size is within the margin. Agreement between methods doesn't show that they're right.", "quantities": [{"quantity": "O 1s binding energy from the clean face's vacuum level, in eV", "methods_and_checks": ["Plane-wave PAW DFT in VASP 6.6.1, as the difference of total energies with and without a core hole, corrected on a surface for the hole's periodic images. Each functional takes the same structure, which r²SCAN+rVV10 in our DFT code relaxed, mostly from a learned potential's proposal. Each element's binding energies are tied to one measured line, so the functionals' agreement on their size shows little, and it's their changes between members that test them. The runs have a frozen core, and on our test molecules r²SCAN's 2p shifts of Al, Si, P and S were on average 6 to 7% larger than all-electron PySCF's, by up to 0.6 eV, and some metals' were off by as large a share or more. A small shift whose initial- and final-state parts nearly cancel can be off by a larger one. A member with unlike atoms of an element gives the sort that its note names. Unless the quantity names an element, that atom can be of another element from one member to the next, as the one that binds comes first. Outside metals each face has its own zero, its vacuum level, so a change of binding energy between faces includes that of their potentials, and spectra wouldn't show it as it stands. Members can differ in their site and coverage, and their own records have the known errors."], "members": [{"member": "α-cristobalite SiO₂(101) with 4.9 single silanols per nm²", "note": "1s of O in H2O (which has no bond to the surface), bonded to 2 H; its sort is unchecked against measurements", "r²SCAN": 539.8, "HSE06": 539.79, "PBEsol": 539.76}, {"member": "hydroxylated wurtzite ZnO(0001), with 5.6 bridging OH per nm²", "note": "1s of O in H2O, bonded to 2 H, and to Zn of the surface; its own record has a doubt", "r²SCAN": 535.4, "HSE06": 535.38, "PBEsol": 535.38}, {"member": "hydroxylated monoclinic ZrO₂(-111), with 4.5 bridging OH per nm²", "note": "1s of O in H2O, bonded to 2 H, and to Zr of the surface; its sort is unchecked against measurements", "r²SCAN": 537.59, "HSE06": 537.6, "PBEsol": 537.54}, {"member": "hydroxylated monoclinic HfO₂(-111), with 2.3 terminal OH and 2.3 bridging OH per nm²", "note": "1s of O in H2O, bonded to 2 H, and to Hf of the surface; its sort is unchecked against measurements", "r²SCAN": 538.45, "HSE06": 538.47, "PBEsol": 538.35}], "agreement": {"margin": 0.1, "all methods": {"on_each_member's_sign": {"agree": 4, "disagree": 0}, "on_each_pair's_order": {"agree": 6, "disagree": 0}}, "HSE06 against r²SCAN": {"on_each_member's_sign": {"agree": 4, "disagree": 0}, "on_each_pair's_order": {"agree": 6, "disagree": 0}, "mean_difference": 0.0, "mean_absolute_difference_as_percent_of_the_mean_size": 0.0, "mean_absolute_difference_in_changes_between_members_as_percent_of_their_mean_size": 1.0}, "PBEsol against r²SCAN": {"on_each_member's_sign": {"agree": 4, "disagree": 0}, "on_each_pair's_order": {"agree": 6, "disagree": 0}, "mean_difference": -0.0525, "mean_absolute_difference_as_percent_of_the_mean_size": 0.0, "mean_absolute_difference_in_changes_between_members_as_percent_of_their_mean_size": 1.8}}}, {"quantity": "shift from free H2O's O bonded to 2 H, in eV", "methods_and_checks": ["Plane-wave PAW DFT in VASP 6.6.1, as the difference of total energies with and without a core hole, corrected on a surface for the hole's periodic images. Each functional takes the same structure, which r²SCAN+rVV10 in our DFT code relaxed, mostly from a learned potential's proposal. Each element's binding energies are tied to one measured line, so the functionals' agreement on their size shows little, and it's their changes between members that test them. The runs have a frozen core, and on our test molecules r²SCAN's 2p shifts of Al, Si, P and S were on average 6 to 7% larger than all-electron PySCF's, by up to 0.6 eV, and some metals' were off by as large a share or more. A small shift whose initial- and final-state parts nearly cancel can be off by a larger one. A member with unlike atoms of an element gives the sort that its note names. Unless the quantity names an element, that atom can be of another element from one member to the next, as the one that binds comes first. Outside metals each face has its own zero, its vacuum level, so a change of binding energy between faces includes that of their potentials, and spectra wouldn't show it as it stands. Members can differ in their site and coverage, and their own records have the known errors."], "members": [{"member": "α-cristobalite SiO₂(101) with 4.9 single silanols per nm²", "note": "1s of O in H2O (which has no bond to the surface), bonded to 2 H; counted from free H2O's O bonded to 2 H; its sort is unchecked against measurements", "r²SCAN": -0.1, "HSE06": -0.11, "PBEsol": -0.14}, {"member": "hydroxylated wurtzite ZnO(0001), with 5.6 bridging OH per nm²", "note": "1s of O in H2O, bonded to 2 H, and to Zn of the surface; counted from free H2O's O bonded to 2 H; its own record has a doubt", "r²SCAN": -4.5, "HSE06": -4.52, "PBEsol": -4.52}, {"member": "hydroxylated monoclinic ZrO₂(-111), with 4.5 bridging OH per nm²", "note": "1s of O in H2O, bonded to 2 H, and to Zr of the surface; counted from free H2O's O bonded to 2 H; its sort is unchecked against measurements", "r²SCAN": -2.31, "HSE06": -2.3, "PBEsol": -2.36}, {"member": "hydroxylated monoclinic HfO₂(-111), with 2.3 terminal OH and 2.3 bridging OH per nm²", "note": "1s of O in H2O, bonded to 2 H, and to Hf of the surface; counted from free H2O's O bonded to 2 H; its sort is unchecked against measurements", "r²SCAN": -1.45, "HSE06": -1.43, "PBEsol": -1.55}], "agreement": {"margin": 0.1, "all methods": {"on_each_member's_sign": {"agree": 3, "disagree": 0, "too_close_to_tell": 1}, "on_each_pair's_order": {"agree": 6, "disagree": 0}}, "HSE06 against r²SCAN": {"on_each_member's_sign": {"agree": 3, "disagree": 0, "too_close_to_tell": 1}, "on_each_pair's_order": {"agree": 6, "disagree": 0}, "mean_difference": 0.0, "mean_absolute_difference_as_percent_of_the_mean_size": 0.7, "mean_absolute_difference_in_changes_between_members_as_percent_of_their_mean_size": 1.0}, "PBEsol against r²SCAN": {"on_each_member's_sign": {"agree": 3, "disagree": 0, "too_close_to_tell": 1}, "on_each_pair's_order": {"agree": 6, "disagree": 0}, "mean_difference": -0.0525, "mean_absolute_difference_as_percent_of_the_mean_size": 2.5, "mean_absolute_difference_in_changes_between_members_as_percent_of_their_mean_size": 1.8}}}, {"quantity": "shift from the substrate's own line, of a surface atom that the species has changed, in eV", "methods_and_checks": ["Plane-wave PAW DFT in VASP 6.6.1, as the difference of total energies with and without a core hole, corrected on a surface for the hole's periodic images. Each functional takes the same structure, which r²SCAN+rVV10 in our DFT code relaxed, mostly from a learned potential's proposal. Each element's binding energies are tied to one measured line, so the functionals' agreement on their size shows little, and it's their changes between members that test them. The runs have a frozen core, and on our test molecules r²SCAN's 2p shifts of Al, Si, P and S were on average 6 to 7% larger than all-electron PySCF's, by up to 0.6 eV, and some metals' were off by as large a share or more. A small shift whose initial- and final-state parts nearly cancel can be off by a larger one. A member with unlike atoms of an element gives the sort that its note names. Unless the quantity names an element, that atom can be of another element from one member to the next, as the one that binds comes first. Outside metals each face has its own zero, its vacuum level, so a change of binding energy between faces includes that of their potentials, and spectra wouldn't show it as it stands. Members can differ in their site and coverage, and their own records have the known errors."], "members": [{"member": "hydroxylated wurtzite ZnO(0001), with 5.6 bridging OH per nm²", "note": "2p3/2 of surface Zn bonded to 3 O, and to O of the species; its own record has a doubt. Its polar slab has a field that, by a PBEsol test of one ending, lowers the top's lines against the substrate's own by roughly 0.2 eV, which can be most of a shift.", "r²SCAN": 0.37, "HSE06": 0.44, "PBEsol": 0.31}, {"member": "hydroxylated monoclinic ZrO₂(-111), with 4.5 bridging OH per nm²", "note": "3d5/2 of surface Zr bonded to 6 O, and to O of the species; its sort is unchecked against measurements", "r²SCAN": 0.33, "HSE06": 0.36, "PBEsol": 0.31}, {"member": "hydroxylated monoclinic HfO₂(-111), with 2.3 terminal OH and 2.3 bridging OH per nm²", "note": "4f7/2 of surface Hf bonded to 6 O, and to O of the species; its sort is unchecked against measurements", "r²SCAN": 0.15, "HSE06": 0.17, "PBEsol": 0.15}], "agreement": {"margin": 0.1, "all methods": {"on_each_member's_sign": {"agree": 3, "disagree": 0}, "on_each_pair's_order": {"agree": 2, "disagree": 0, "too_close_to_tell": 1}}, "HSE06 against r²SCAN": {"on_each_member's_sign": {"agree": 3, "disagree": 0}, "on_each_pair's_order": {"agree": 2, "disagree": 0, "too_close_to_tell": 1}, "mean_difference": 0.04, "mean_absolute_difference_as_percent_of_the_mean_size": 14.1, "mean_absolute_difference_in_changes_between_members_as_percent_of_their_mean_size": 22.7}, "PBEsol against r²SCAN": {"on_each_member's_sign": {"agree": 3, "disagree": 0}, "on_each_pair's_order": {"agree": 2, "disagree": 0, "too_close_to_tell": 1}, "mean_difference": -0.0267, "mean_absolute_difference_as_percent_of_the_mean_size": 9.4, "mean_absolute_difference_in_changes_between_members_as_percent_of_their_mean_size": 27.3}}}]}